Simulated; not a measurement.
{"property": "core-level binding energies and their shifts (XPS)", "surface": "Si(100)-(2×1), with one F on each dimer atom", "species": "GaEt3 (triethylgallium), after a reaction on the surface. It is split into C4H10FGa (with F from the slab, with no bond to the surface) and C2H5 (bonded to the surface's Si). Within the adsorbate 1 Ga–C bond opened. Within the slab 1 Si–F bond opened.", "structure_from": "r²SCAN+rVV10 in our DFT code relaxed it, after a search with a learned potential. That search was for the whole adsorbate and met this product on the way, so other products may lie lower, and the barrier to it wasn't calculated. In that functional it lies at -1.68 eV from the clean slab and the free adsorbate.", "series": ["Core levels of the products of the adsorption of GaEt3 on Si(100), changing how the surface is ended"], "slab": "The slab was cut from the bulk crystal, with 7 atomic layers and an H-capped back. The lowest 2 layers and their H are held. Here its cell has 56 Si, 31 H, 8 F, Ga and 6 C in all, on 1.18 nm², which makes 0.85 of the added species per nm².", "definition": "A binding energy is the energy that takes one electron out of that atom's core shell, with the other electrons relaxed and the nuclei held, as in the main line of an X-ray photoelectron spectrum (XPS). It counts from the clean face's vacuum level, with the substrate's own lines held where they are on the clean face, as spectra are aligned in practice. A measured spectrum counts from the sample's Fermi level, and so lies several eV lower, so it's the distances between the lines here, the substrate's included, that compare with one. A shift is this line less the other, so that a positive one is a higher binding energy. Its initial-state part is the change in the depth of the shell's Kohn–Sham level without a hole, and its final-state part is the rest, which is negative where the hole is better screened. Satellites, multiplets and vibrations are left out.", "method": "Plane-wave PAW DFT in VASP 6.6.1, in r²SCAN, HSE06 and PBEsol, all on that one structure, with a cutoff of 450 eV, real-space projectors, Gaussian smearing of 0.05 eV, a shifted 2×2 mesh, and the Coulomb kernel cut off across the vacuum. The PAW files are Si_GW, H, F, Ga_d and C. Each energy is the difference of two self-consistent total energies, with and without the hole (ΔSCF). The hole is spherical and has no spin, and the rest of the core is frozen. The runs have no spin. The electron leaves the slab. Our own classical correction turns the thin slab, with a hole in every cell, into a thick solid with one hole. It treats the hole as a charge in a layered dielectric (after Komsa and Pasquarello, Phys. Rev. Lett. 110, 095505, 2013), whose permittivity is the slab's own answer to a field in r²SCAN. With a hole the bands' fillings are held, with few or no empty bands, so VASP's warnings of too few bands and of their order are expected. The energy is minimised until a step gains under 3 meV, or for at most 16 steps (twice, if those still gain over 30), in PBEsol from the ground state's orbitals, and then in each other functional from the last one's. That aims at the state which grows out of the ground state, though where the hole pulls an empty level down, electrons can drift into it. HSE06 took one point of that mesh, plus r²SCAN's change from there to the whole mesh. Charges are Bader's, from critic2, and count the hole's own. They're only a rough guide to a shift, since a hole makes its atom's basin swell, and the border between two atoms of one element moves easily. So a species' gain of Bader electrons overstates what the hole draws from the slab, most of all where its atom is bonded to the surface. A bond here is a distance within about 0.4 Å of the sum of two covalent radii.", "scale": "The calculation gives only differences, so each functional is made to match one measured line of each element, which no shift depends on: Ga 2p3/2 at 1116.4 eV from the Fermi level in gallium (as given by the X-Ray Data Booklet), with HSE06 made to match r²SCAN on GaMe3 gas instead; C 1s at 290.84 eV in CH4 gas (as given by Wang and Chong, 2025); Si 2p3/2 at 107.1 eV in SiH4 gas (our estimate from the 107.3 eV that Ozaki et al., 2016 give for Si 2p, which we take for the doublet's centre); F 1s at 694.31 eV in HF gas (as given by Beach, 1985). ", "known_errors": "Our lab check was on bare and ended faces of Si, Ge, diamond and SiC, small organic molecules on Si and Ge, and bare III–V faces. r²SCAN missed 31 measured shifts between two lines of one element in one sample by 0.12 eV on average, or 25% of their mean size (HSE06 by 0.12 eV and PBEsol by 0.14 eV), and by 0.6 at most, and had the right sign in 24 of the 25 of 0.2 eV or more. It missed 6 distances between lines of unlike elements by 0.17 eV on average, or 0.06% (HSE06 by 0.16 eV and PBEsol by 0.24 eV), and by 0.3 at most. In a change of those from one species or surface to another it missed by 0.23 eV, or 25% of the changes' mean size. That met our own marks. It had no case like this one, with such a species on this sort of substrate, so these values' errors may be larger. The scale of Ga is set in a metallic crystal, and carries over to other materials less well. On such scales r²SCAN's binding energies of gases were off from measurements by -0.1 to +0.1 eV for Sn, -1.2 to -0.3 eV for Ti, -1.1 to -0.3 eV for Cr, +0.3 to +0.4 eV for Fe and +0.2 to +0.9 eV for Co (at most 0.3%), and no other element was tested. A distance between such a line and another element's has that error too, and shifts between like compounds should be surer. On the molecules by which we chose the PAW files, r²SCAN's shifts differed on average from those of all-electron PySCF, whose whole core relaxes, by 0.04 eV for Ga (2%; 4 molecules; 0.29 eV in the final-state part alone), 0.05 eV for C (1%; 10 molecules; 0.03 eV in the final-state part alone), 0.18 eV for Si (7%; 6 molecules; 0.11 eV in the final-state part alone) and 0.03 eV for F (3%; 8 molecules; 0.01 eV in the final-state part alone). In tests on a few insulators and semiconductors, a line moved by 0.03 eV on average and 0.16 at most with the holes twice as far apart, at the same coverage (21 holes, in PBEsol); by 0.03 eV on average and 0.10 at most with a thicker slab (9 holes, in PBEsol); by 0.01 eV on average and 0.08 at most with a finer k-mesh (15 holes, in PBEsol); by 0.03 eV on average and 0.13 at most with a cutoff of 600 eV and exact projectors (9 holes, in r²SCAN). No shift of a surface species from a free molecule was checked against measurements, and such a one also has the error of the face's vacuum level. The lines are for this coverage, and include the field of the species in the other cells. In three PBEsol tests outside metals, a quarter of the coverage moved a line by 0.14 to 0.37 eV, or 14 to 27% of the species' change to the vacuum level. A line also depends on its structure: bonds 0.02 Å shorter moved one molecule's Hf 4f by 0.22 eV.", "substrate": {"about": "Its own lines are of a hole on one atom near the clean slab's middle, which is only 6 Å under its outermost atoms, moved by their initial-state shifts to the mean of that element's atoms there.", "binding_energy_eV": {"Si 2p3/2": {"r²SCAN": 105.54, "HSE06": 105.72, "PBEsol": 105.63}}, "standard_deviation_of_those_atoms'_levels_in_r²SCAN_eV": {"Si": 0.11}, "electronic_permittivity_in_the_slab's_middle_in_r²SCAN": 11.3, "change_of_the_vacuum_level_from_the_clean_face's_in_r²SCAN_eV": -1.15}, "lines": [{"line": "Ga 2p3/2", "atom": "Ga1", "which_is": "Ga in C4H10Ga, bonded to 2 C, and to F of the surface", "atoms_like_it_with_itself": 1, "bond_lengths_ang": {"C": [1.94, 1.95], "surface F": [1.86]}, "height_over_the_clean_face's_outermost_heavy_atom_ang": 0.8, "binding_energy_eV": {"r²SCAN": 1123.58, "HSE06": 1123.65, "PBEsol": 1123.36}, "shifts": [{"from": "free GaEt3's Ga bonded to 3 C", "eV": {"r²SCAN": 0.82, "HSE06": 0.88, "PBEsol": 0.69}, "initial-state_part_in_r²SCAN_eV": 1.76, "final-state_part_in_r²SCAN_eV": -0.94}], "in_r²SCAN": {"bader_charge_without_and_with_the_hole_e": [1.45, 1.75], "species'_gain_of_bader_electrons_with_the_hole": 0.2, "correction_for_the_hole's_images_already_included_eV": 3.02}}, {"line": "C 1s", "atom": "C2", "which_is": "C in C2H5, bonded to 2 H and C, and to Si of the surface", "atoms_like_it_with_itself": 1, "bond_lengths_ang": {"H": [1.09, 1.1], "C": [1.53], "surface Si": [1.89]}, "height_over_the_clean_face's_outermost_heavy_atom_ang": 0.3, "binding_energy_eV": {"r²SCAN": 290.05, "HSE06": 290.13, "PBEsol": 290.08}, "shifts": [{"from": "free GaEt3's C bonded to 2 H, C and Ga", "eV": {"r²SCAN": 0.56, "HSE06": 0.62, "PBEsol": 0.47}, "initial-state_part_in_r²SCAN_eV": 2.2, "final-state_part_in_r²SCAN_eV": -1.64}], "in_r²SCAN": {"bader_charge_without_and_with_the_hole_e": [-0.68, -1.39], "species'_gain_of_bader_electrons_with_the_hole": 0.3, "correction_for_the_hole's_images_already_included_eV": 2.8}}, {"line": "C 1s", "atom": "C3", "which_is": "C in C4H10Ga, bonded to 2 H, C and Ga", "atoms_like_it_with_itself": 2, "bond_lengths_ang": {"H": [1.09, 1.09], "C": [1.53], "Ga": [1.94]}, "height_over_the_clean_face's_outermost_heavy_atom_ang": 1.2, "binding_energy_eV": {"r²SCAN": 289.72, "HSE06": 289.78, "PBEsol": 289.78}, "shifts": [{"from": "free GaEt3's C bonded to 2 H, C and Ga", "eV": {"r²SCAN": 0.24, "HSE06": 0.27, "PBEsol": 0.17}, "initial-state_part_in_r²SCAN_eV": 1.47, "final-state_part_in_r²SCAN_eV": -1.23}], "in_r²SCAN": {"bader_charge_without_and_with_the_hole_e": [-0.34, -1.19], "species'_gain_of_bader_electrons_with_the_hole": 0.11, "range_of_the_like_atoms'_initial-state_shifts_from_this_one_eV": [0.0, 0.12], "correction_for_the_hole's_images_already_included_eV": 3.08}}, {"line": "C 1s", "atom": "C4", "which_is": "C in C2H5, bonded to 3 H and C", "atoms_like_it_with_itself": 1, "bond_lengths_ang": {"H": [1.09, 1.09, 1.09], "C": [1.53]}, "height_over_the_clean_face's_outermost_heavy_atom_ang": 1.3, "binding_energy_eV": {"r²SCAN": 290.52, "HSE06": 290.57, "PBEsol": 290.48}, "shifts": [{"from": "free GaEt3's C bonded to 3 H and C", "eV": {"r²SCAN": 0.2, "HSE06": 0.23, "PBEsol": 0.13}, "initial-state_part_in_r²SCAN_eV": 1.66, "final-state_part_in_r²SCAN_eV": -1.46}], "in_r²SCAN": {"bader_charge_without_and_with_the_hole_e": [0.06, -1.11], "species'_gain_of_bader_electrons_with_the_hole": 0.2, "correction_for_the_hole's_images_already_included_eV": 3.0}}, {"line": "C 1s", "atom": "C5", "which_is": "C in C4H10Ga, bonded to 3 H and C", "atoms_like_it_with_itself": 2, "bond_lengths_ang": {"H": [1.09, 1.09, 1.09], "C": [1.53]}, "height_over_the_clean_face's_outermost_heavy_atom_ang": 2.3, "binding_energy_eV": {"r²SCAN": 290.54, "HSE06": 290.58, "PBEsol": 290.51}, "shifts": [{"from": "free GaEt3's C bonded to 3 H and C", "eV": {"r²SCAN": 0.22, "HSE06": 0.24, "PBEsol": 0.17}, "initial-state_part_in_r²SCAN_eV": 1.35, "final-state_part_in_r²SCAN_eV": -1.13}], "in_r²SCAN": {"bader_charge_without_and_with_the_hole_e": [0.04, -1.1], "species'_gain_of_bader_electrons_with_the_hole": 0.1, "range_of_the_like_atoms'_initial-state_shifts_from_this_one_eV": [0.0, 0.18], "correction_for_the_hole's_images_already_included_eV": 3.26}}, {"line": "Si 2p3/2", "atom": "Si6", "which_is": "surface Si bonded to 3 Si, and to C of the species", "atoms_like_it_with_itself": 1, "bond_lengths_ang": {"Si": [2.36, 2.36, 2.41], "species C": [1.89]}, "height_over_the_clean_face's_outermost_heavy_atom_ang": -1.5, "binding_energy_eV": {"r²SCAN": 105.64, "HSE06": 105.81, "PBEsol": 105.71}, "shifts": [{"from": "the substrate's own line", "eV": {"r²SCAN": 0.1, "HSE06": 0.09, "PBEsol": 0.08}, "initial-state_part_in_r²SCAN_eV": -0.14, "final-state_part_in_r²SCAN_eV": 0.24}], "in_r²SCAN": {"bader_charge_without_and_with_the_hole_e": [0.84, -0.71], "correction_for_the_hole's_images_already_included_eV": 2.52}}, {"line": "F 1s", "atom": "F7", "which_is": "surface F bonded to Ga of the species", "atoms_like_it_with_itself": 1, "bond_lengths_ang": {"species Ga": [1.86]}, "height_over_the_clean_face's_outermost_heavy_atom_ang": -1.1, "binding_energy_eV": {"r²SCAN": 689.96, "HSE06": 689.92, "PBEsol": 689.91}, "in_r²SCAN": {"bader_charge_without_and_with_the_hole_e": [-0.79, -0.05], "correction_for_the_hole's_images_already_included_eV": 2.73}}], "agreement_of_the_functionals": {"shifts_whose_sign_they_agree_on": 5, "shifts_whose_sign_they_disagree_on": 0, "other_shifts_within_0.1_eV_of_zero_in_one_or_more": 1, "their_mean_span": "0.10 eV, or 29% of the shifts' mean size"}, "clean_face's_top_atoms'_binding_energies_in_r²SCAN_eV": ["F bonded to Si, 0.0 Å deep: 691.65", "Si bonded to F and 3 Si, 1.5 Å deep: 106.64", "Si bonded to 4 Si, 2.7 Å deep: 105.44"], "structure": {"about": "In Å, with z along the outward normal. The atoms with lines are numbered, and the rest of the species and the slab's nearest atoms follow.", "cell_ang": [[10.872, 0.0, 0.0], [0.0, 10.872, 0.0], [0.0, 0.0, 25.0]], "atoms": ["Ga1 0.00 0.00 0.00", "C2 -1.30 -4.16 -0.46", "C3 1.42 1.26 0.41", "C4 -1.40 -5.31 0.55", "C5 1.02 2.22 1.53", "Si6 -0.87 -4.66 -2.23", "F7 -0.17 -0.26 -1.84", "H 1.80 2.95 1.73", "H 0.11 2.78 1.28", "H 0.82 1.69 2.47", "H 2.31 0.69 0.70", "H 1.69 1.80 -0.49", "C -0.62 -1.81 2.20", "C -1.28 -0.99 1.09", "H -0.04 -1.17 2.88", "H -1.37 -2.32 2.81", "H 0.06 -2.57 1.82", "H -1.91 -1.61 0.45", "H -1.94 -0.23 1.51", "H -0.44 -5.81 0.68", "H -1.72 -4.93 1.52", "H -2.14 -6.06 0.24", "H -2.24 -3.61 -0.51", "H -0.54 -3.45 -0.14", "F -1.60 -9.29 -0.69", "Si 0.07 -2.90 -3.49", "Si -2.63 -5.58 -3.49", "F -4.03 -7.01 -0.81", "Si 0.86 -6.34 -2.30", "F 1.32 -6.69 -0.80", "F 1.58 -1.77 -0.68", "F 4.33 1.15 -0.76", "F -4.17 -12.23 -0.79", "Si 1.86 -2.00 -2.28", "Si -1.87 -9.07 -2.30", "Si -2.74 -10.91 -3.48", "Si -3.59 -7.38 -2.32", "Si -1.33 -1.46 -4.74", "Si 2.78 -0.16 -3.44", "Si -0.04 -8.19 -3.46", "Si -1.35 -6.90 -4.95", "Si 1.37 -4.17 -4.97"]}, "run_times": ["the ground state of a slab in VASP, in PBEsol and then r²SCAN, with its answer to a field (102 atoms): 848 s on 16 vCPUs (AMD EPYC).", "the ground state of a slab in VASP, in PBEsol and then r²SCAN and then HSE06 (102 atoms): 1,070 s on 16 vCPUs (AMD EPYC).", "a core hole of a slab in VASP, in PBEsol and then r²SCAN, 7 runs (102 atoms): 265 to 446 s each on 16 vCPUs (AMD EPYC).", "a core hole of a slab in VASP, in PBEsol and then r²SCAN and then HSE06, 7 runs (102 atoms): 401 to 613 s each on 16 vCPUs (AMD EPYC, Intel Xeon)."]}